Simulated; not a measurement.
{"material": "amorphous SiO₂/largely crystalline HfO₂ with an oxide layer of 75% Y and 25% Mg", "family": "dipole layers between amorphous silica and largely crystalline hafnia", "design": {"dopant": "Mg", "codopant": "Y", "share": 75}, "added_cations_1e14_per_cm2": {"Mg": 1.81, "Y": 5.44}, "method": "Learned potentials made this structure. NEP89 quenched the two films, and PET-MAD relaxed them, and then, with every mass set to 25 u, melted the middle of the stack at 5000 K, held it at 3200 K for 4.5 ps, cooled it to 1400 K in 9 ps and then to 100 K, and relaxed it. r²SCAN at 500 eV (PAW, Γ point, dipole correction) then relaxed it for up to 12 steps, towards 0.12 eV/Å. Atoms tagged 0 stayed where the potentials put them, and those tagged 2 moved as one body. The undoped stacks' and crystalline oxides' values were calculated beforehand in the DFT code, with the same PAW files. A threshold shift is the vacuum step of a blank, which is the same stack with a layer of HfO₂, less this stack's.", "check_against_measurements": "This method missed its check: for six elements, differences between mean shifts were 0.32 V off, where 0.25 was allowed and predicting no change gives 0.44. That supports a large change's direction, and not its size. The other quantities are unchecked. Measured with Y alone, in other stacks: −0.14 V for 0.1 nm of its oxide, and −0.22 V for 0.7 nm (Zheng et al., IEEE Transactions on Electron Devices, 2022).", "limits": "There is no silicon channel, gate metal or fixed charge, and the layer was put at the interface by hand. The potentials have no explicit long-range electrostatics. PET-MAD's energies favour large dipoles more than r²SCAN's do, so it probably exaggerates differences between layers. The slab's free faces can set its gap. The melt's height is fixed by an assumed volume for each oxide, which the added thickness mostly repeats.", "note": "This is one small glass. Its step scatters from glass to glass by 0.6 to 1.2 V, depending on the layer, so only the mean of many is a prediction. A state's shares are as the DFT code divides it among the atoms, and another division would give other shares.", "zero_of_the_shifts": "The blank only adds HfO₂ to HfO₂, which should shift nothing, yet its vacuum step lies 0.26 ± 0.05 V from that of the stack with no layer, for an unknown cause. So the zero of these shifts is unsure by about that much, and those from the blank were mostly more negative than the measured ones.", "threshold_shift_of_all_cells_V": {"mean": -0.417, "standard_error": 0.074, "cells": 127, "mean_from_the_stack_with_no_layer": -0.151}, "r2SCAN": {"vacuum_step_hafnia_less_silica_eV": -0.855, "slab_gap_eV": 4.271, "highest_filled_state_shares": {"Si": 0.0, "O": 0.95, "Hf": 0.03, "Mg": 0.0, "Y": 0.02}, "lowest_empty_state_shares": {"Si": 0.0, "O": 0.39, "Hf": 0.61, "Mg": 0.0, "Y": 0.0}, "threshold_shift_V": -1.449, "largest_force_left_eV_per_angstrom": 0.08, "dopants": {"Mg": {"effective_coordination_number": 4.85, "oxygen_bond_angstrom": 2.064, "share_of_its_oxygens_on_Si": 0.5, "share_of_its_oxygens_on_Hf": 0.6}, "Y": {"effective_coordination_number": 5.63, "oxygen_bond_angstrom": 2.293, "share_of_its_oxygens_on_Si": 0.64, "share_of_its_oxygens_on_Hf": 0.4}}, "Si_O_Si_bridges": 40, "oxygens_on_one_Si": 16, "O_O_bonds": 0}, "structure_from_the_learned_potentials": {"cell_angstrom": [10.5, 10.5, 29.0], "elements": "Si O Si Si Si O O Si O O Si O O O O O Si O Si O O O O Si O Si Si O O O O Si O O O Si Si Si O O O Si Si Si Si O Si O O O O O O Si O O Si O O O O O O O O O Si O O Si O O Hf Hf O O O O Hf O Hf O O O O O O O Hf O O O O Hf Hf O O O Hf Hf O O Hf Hf O O O Hf O O O O O O O Hf Hf O Hf O O O O O O O O Hf O Hf O Hf Hf O O Hf O Hf O Hf O Hf Hf O O O Mg O Y O O O O Y Y Y O Mg O Y Y O O", "tags": "0001010000011000011101010110001101000011101101101010110000110100111010112122212111221112112122221221222122112211222122111122111212112112212211111111111111111111111", "positions_angstrom": [[4.517, 4.554, 6.189], [3.075, 4.313, 6.882], [4.161, 9.939, 6.206], [7.276, 1.325, 11.826], [8.043, 7.101, 6.271], [4.239, 0.328, 10.224], [4.951, 3.144, 5.532], [3.866, 0.668, 8.687], [1.1, 3.578, 8.549], [8.564, 9.489, 8.637], [5.426, 1.963, 6.549], [0.31, 1.343, 12.12], [9.944, 3.708, 13.037], [9.339, 2.092, 8.277], [1.422, 2.11, 6.441], [8.844, 5.83, 5.675], [1.598, 0.598, 7.022], [6.323, 7.324, 12.117], [2.852, 3.398, 14.415], [7.873, 0.373, 10.667], [9.036, 8.365, 6.333], [6.676, 6.208, 14.848], [6.899, 2.22, 7.115], [7.983, 7.21, 12.16], [2.257, 0.732, 8.5], [5.11, 6.862, 11.034], [8.785, 9.576, 10.236], [7.51, 6.721, 7.769], [4.508, 1.939, 7.903], [8.569, 0.456, 6.38], [2.258, 9.921, 11.575], [0.73, 10.243, 11.974], [5.689, 4.797, 7.295], [2.355, 5.516, 16.716], [2.621, 10.382, 5.986], [6.006, 6.187, 8.068], [9.541, 4.578, 6.39], [8.461, 1.982, 6.896], [4.208, 8.19, 10.794], [5.759, 6.225, 9.671], [10.313, 9.79, 10.704], [9.264, 9.726, 7.17], [6.352, 4.729, 15.472], [2.051, 6.157, 15.273], [1.624, 3.633, 6.996], [3.969, 2.847, 13.414], [0.103, 2.264, 13.438], [5.227, 0.574, 5.734], [4.45, 5.675, 11.866], [0.638, 4.596, 6.131], [2.384, 4.929, 14.21], [5.017, 7.252, 7.347], [0.418, 9.574, 13.405], [3.855, 9.709, 11.369], [9.304, 4.631, 8.024], [4.519, 5.859, 5.198], [5.155, 7.275, 5.72], [0.322, 10.137, 7.215], [8.376, 8.136, 10.887], [4.586, 9.769, 12.821], [6.736, 7.377, 5.337], [8.536, 7.779, 13.554], [4.384, 8.617, 5.299], [4.37, 9.854, 7.845], [8.332, 5.57, 11.933], [9.826, 3.827, 10.445], [8.988, 4.074, 11.786], [8.979, 3.137, 5.874], [0.568, 6.849, 15.196], [10.008, 3.449, 8.909], [3.037, 7.417, 14.831], [7.786, 2.956, 11.725], [3.669, 2.892, 22.282], [2.096, 6.793, 19.597], [8.912, 1.482, 21.797], [3.671, 1.52, 23.757], [1.922, 4.01, 21.98], [9.561, 10.112, 19.092], [0.17, 2.896, 22.278], [7.098, 2.696, 20.172], [5.285, 1.488, 19.454], [2.056, 2.774, 18.166], [5.417, 1.482, 21.796], [3.667, 6.78, 23.727], [2.033, 8.104, 18.024], [0.178, 7.748, 20.05], [4.921, 0.637, 17.507], [1.924, 9.267, 21.968], [5.386, 7.179, 19.479], [5.721, 1.698, 11.922], [7.169, 4.341, 23.801], [8.691, 2.461, 18.14], [3.666, 4.338, 23.802], [0.172, 8.15, 22.248], [5.417, 5.488, 23.366], [8.918, 4.007, 21.986], [5.006, 4.892, 16.314], [3.675, 9.576, 23.786], [8.922, 0.226, 23.374], [0.162, 8.967, 17.975], [5.417, 4.008, 21.99], [0.171, 4.34, 23.795], [7.172, 8.147, 22.253], [3.602, 4.24, 17.62], [0.168, 6.78, 23.72], [5.415, 6.735, 21.774], [3.684, 0.177, 19.623], [8.793, 6.773, 19.6], [5.426, 9.265, 21.971], [1.921, 6.74, 21.77], [1.23, 5.117, 19.193], [5.391, 3.167, 18.259], [7.166, 1.522, 23.758], [0.173, 9.578, 23.786], [0.171, 1.521, 23.747], [8.658, 1.192, 19.703], [3.673, 8.148, 22.25], [7.166, 6.78, 23.729], [7.234, 3.972, 18.512], [3.669, 8.008, 20.206], [9.486, 7.258, 17.778], [0.08, 9.722, 16.135], [8.913, 6.737, 21.771], [7.176, 9.577, 23.792], [6.841, 5.889, 18.819], [3.933, 5.743, 19.016], [7.43, 0.925, 15.952], [1.921, 5.488, 23.359], [6.952, 0.291, 19.054], [7.166, 2.894, 22.283], [0.131, 2.326, 20.039], [6.618, 9.962, 17.055], [8.919, 5.488, 23.361], [9.044, 4.806, 19.248], [7.223, 7.975, 20.143], [5.424, 0.226, 23.375], [1.925, 1.484, 21.795], [0.103, 3.699, 18.464], [8.922, 9.265, 21.969], [1.925, 0.226, 23.372], [5.573, 9.566, 15.304], [2.113, 1.471, 19.732], [3.461, 9.696, 17.741], [5.19, 8.467, 17.929], [3.197, 2.902, 15.915], [6.372, 3.564, 14.335], [8.682, 2.512, 16.074], [7.674, 4.355, 16.44], [8.9, 9.98, 14.612], [7.528, 0.58, 13.228], [2.768, 10.174, 15.92], [9.775, 1.573, 14.628], [7.975, 8.696, 16.205], [8.808, 6.774, 15.664], [5.527, 3.844, 12.359], [1.402, 1.448, 16.289], [3.678, 2.685, 20.195], [1.53, 8.85, 14.938], [0.01, 3.254, 16.554], [5.093, 7.852, 14.209], [5.462, 0.966, 14.194], [1.56, 2.428, 14.109], [1.548, 0.179, 18.236]]}, "structure_after_r2SCAN": {"cell_angstrom": [10.5, 10.5, 29.0], "elements": "Si O Si Si Si O O Si O O Si O O O O O Si O Si O O O O Si O Si Si O O O O Si O O O Si Si Si O O O Si Si Si Si O Si O O O O O O Si O O Si O O O O O O O O O Si O O Si O O Hf Hf O O O O Hf O Hf O O O O O O O Hf O O O O Hf Hf O O O Hf Hf O O Hf Hf O O O Hf O O O O O O O Hf Hf O Hf O O O O O O O O Hf O Hf O Hf Hf O O Hf O Hf O Hf O Hf Hf O O O Mg O Y O O O O Y Y Y O Mg O Y Y O O", "tags": "0001010000011000011101010110001101000011101101101010110000110100111010112122212111221112112122221221222122112211222122111122111212112112212211111111111111111111111", "positions_angstrom": [[4.517, 4.554, 6.189], [3.075, 4.313, 6.882], [4.161, 9.939, 6.206], [7.207, 1.341, 11.756], [8.043, 7.101, 6.271], [4.213, 0.31, 10.211], [4.951, 3.144, 5.532], [3.866, 0.668, 8.687], [1.1, 3.578, 8.549], [8.564, 9.489, 8.637], [5.426, 1.963, 6.549], [0.179, 1.312, 12.047], [9.806, 3.661, 13.022], [9.339, 2.092, 8.277], [1.422, 2.11, 6.441], [8.844, 5.83, 5.675], [1.598, 0.598, 7.022], [6.218, 7.29, 12.088], [2.734, 3.334, 14.315], [7.833, 0.384, 10.617], [9.036, 8.365, 6.333], [6.541, 6.196, 14.765], [6.899, 2.22, 7.115], [7.877, 7.202, 12.118], [2.257, 0.732, 8.5], [5.017, 6.85, 10.993], [8.725, 9.566, 10.23], [7.51, 6.721, 7.769], [4.508, 1.939, 7.903], [8.569, 0.456, 6.38], [2.188, 9.94, 11.523], [0.653, 10.222, 11.934], [5.689, 4.797, 7.295], [2.22, 5.445, 16.59], [2.621, 10.382, 5.986], [6.006, 6.187, 8.068], [9.541, 4.578, 6.39], [8.461, 1.982, 6.896], [4.126, 8.182, 10.737], [5.728, 6.21, 9.658], [10.259, 9.718, 10.678], [9.264, 9.726, 7.17], [6.218, 4.712, 15.367], [1.909, 6.086, 15.148], [1.624, 3.633, 6.996], [3.866, 2.799, 13.321], [-0.018, 2.214, 13.381], [5.227, 0.574, 5.734], [4.325, 5.662, 11.788], [0.638, 4.596, 6.131], [2.242, 4.855, 14.088], [5.017, 7.252, 7.347], [0.33, 9.557, 13.356], [3.781, 9.695, 11.338], [9.304, 4.631, 8.024], [4.519, 5.859, 5.198], [5.155, 7.275, 5.72], [0.322, 10.137, 7.215], [8.246, 8.142, 10.851], [4.51, 9.748, 12.776], [6.736, 7.377, 5.337], [8.425, 7.779, 13.504], [4.384, 8.617, 5.299], [4.37, 9.854, 7.845], [8.267, 5.579, 11.878], [9.801, 3.834, 10.437], [8.904, 4.076, 11.746], [8.979, 3.137, 5.874], [0.425, 6.768, 15.082], [10.008, 3.449, 8.909], [2.892, 7.349, 14.719], [7.694, 2.974, 11.622], [3.498, 2.817, 22.175], [1.947, 6.727, 19.489], [8.742, 1.406, 21.689], [3.501, 1.445, 23.649], [1.751, 3.935, 21.872], [9.393, 10.083, 18.983], [-0.0, 2.82, 22.17], [6.931, 2.649, 20.062], [5.121, 1.445, 19.341], [1.899, 2.695, 18.048], [5.247, 1.406, 21.689], [3.496, 6.705, 23.62], [1.871, 8.029, 17.919], [0.017, 7.689, 19.941], [4.755, 0.588, 17.417], [1.754, 9.192, 21.861], [5.229, 7.127, 19.373], [5.648, 1.685, 11.828], [6.999, 4.265, 23.693], [8.539, 2.416, 18.026], [3.496, 4.263, 23.695], [0.002, 8.075, 22.141], [5.247, 5.413, 23.258], [8.747, 3.932, 21.878], [4.858, 4.844, 16.19], [3.505, 9.501, 23.679], [8.752, 0.15, 23.266], [0.008, 8.912, 17.906], [5.247, 3.933, 21.883], [0.001, 4.265, 23.688], [7.002, 8.072, 22.145], [3.453, 4.18, 17.512], [-0.002, 6.705, 23.613], [5.244, 6.66, 21.667], [3.531, 0.133, 19.539], [8.626, 6.706, 19.497], [5.256, 9.19, 21.864], [1.751, 6.665, 21.662], [1.104, 5.048, 19.072], [5.24, 3.125, 18.144], [6.996, 1.447, 23.65], [0.003, 9.502, 23.679], [0.001, 1.446, 23.64], [8.502, 1.161, 19.598], [3.503, 8.072, 22.142], [6.996, 6.705, 23.621], [7.083, 3.923, 18.402], [3.509, 7.958, 20.09], [9.314, 7.212, 17.683], [-0.065, 9.642, 16.061], [8.743, 6.661, 21.663], [7.006, 9.502, 23.684], [6.686, 5.829, 18.73], [3.78, 5.704, 18.894], [7.275, 0.903, 15.856], [1.75, 5.413, 23.251], [6.795, 0.26, 18.954], [6.996, 2.819, 22.176], [-0.031, 2.278, 19.934], [6.474, 9.936, 16.974], [8.749, 5.413, 23.254], [8.899, 4.749, 19.138], [7.06, 7.919, 20.036], [5.254, 0.151, 23.268], [1.755, 1.408, 21.687], [-0.041, 3.648, 18.348], [8.751, 9.19, 21.862], [1.754, 0.151, 23.265], [5.441, 9.563, 15.222], [1.949, 1.416, 19.631], [3.305, 9.626, 17.682], [5.049, 8.417, 17.823], [3.074, 2.838, 15.813], [6.268, 3.566, 14.212], [8.545, 2.483, 15.971], [7.529, 4.337, 16.343], [8.773, 9.939, 14.549], [7.459, 0.608, 13.16], [2.628, 10.094, 15.858], [9.682, 1.506, 14.579], [7.815, 8.665, 16.127], [8.676, 6.739, 15.589], [5.386, 3.818, 12.248], [1.268, 1.38, 16.193], [3.508, 2.64, 20.083], [1.396, 8.783, 14.876], [-0.128, 3.224, 16.438], [4.954, 7.841, 14.166], [5.394, 0.97, 14.135], [1.455, 2.352, 14.012], [1.39, 0.103, 18.161]]}, "run_times": ["melt and quench of 2 cells with the learned potential PET-MAD, 64 runs (163 atoms): 2,088 to 6,359 s each on 4 vCPUs (AMD EPYC, Intel Xeon).", "r²SCAN relaxation, 127 runs (163 atoms): 118 to 863 s each on 16 vCPUs (AMD EPYC, Intel Xeon).", "HSE06 single point, 4 runs (163 atoms): 732 to 803 s each on 16 vCPUs (AMD EPYC, Intel Xeon)."]}